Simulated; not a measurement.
{"capacitor": "A film of wurtzite AlN (0001), 8 cation planes thick, at the polar bulk's lattice, between SrO-ended SrMoO₃(001) electrodes", "model": "It's a periodic stack at 0 K, which starts as one domain with abrupt, coherent interfaces, though the search may move their outermost anions. One slab of the electrode joins the film's top to the next image's bottom, which shorts the capacitor. The cell's area is 74.9 Å², each plane has 9 of the film's cations, and the electrodes are strained onto it. Unless a change is named, the film starts stoichiometric, in whole bilayers. Polarisation is counted from the flat, layered form's, so it points to the metal-polar face.", "method": "Plane-wave PAW DFT in VASP 6.6.1 at 520 eV, with 3 irreducible k-points, Gaussian smearing of 0.15 eV and no spin. For each face the learned potential PET-MAD proposed structures, from a basin-hopping search of the registry and the outermost atoms' places, at one orientation of the electrode. The whole stack's atoms and its third cell vector were then relaxed in r²SCAN+rVV10, with PET-MAD proposing the steps. Every other method is a single point on that structure. A barrier is the distance from the Fermi level to the film's band edge, extrapolated to its outermost cations along the straight line of the electrostatic potential at its middle's atoms, whose slope is the field. In a polar (001) fluorite that line is fitted with a tail from each face, which falls to 31% a plane, so its field is the one that the middle would have without the faces' distortions. r²SCAN+rVV10's edges are those of a crystal that repeats the film's middle, on a Γ-centred mesh and without spin–orbit coupling. Each other method's edges are those, moved by its difference from r²SCAN+rVV10 in the bulk. r²SCAN+rVV10, PBEsol, LDA and RPBE, whose gaps are too small, are each self-consistent in the whole stack, as is TASK, whose gap is wider. The values with HSE06's edges keep r²SCAN+rVV10's potential and Fermi level in the stack. The polarisation is the Berry phase of the crystal that repeats the middle, and the displacement field adds the electrons' response to the film's field, by PBEsol's optical permittivity. A layer's offset is null where it lacks a fifth or more of the bulk's anions. A contact is a pair within 1.2 times the sum of its covalent radii, and isn't a bond where anions lie between two metals.", "known_errors": "These ideal interfaces miss our marks against measured ones, which are rough, oxidised and full of defects. Our 52 barriers with HSE06's edges are a mean of 0.6 eV (28%) off, counting three that we couldn't calculate as wholly wrong, and their changes between electrodes 0.47 eV (94%), with 71% of signs right. In GaN the Fermi level always came out too near the valence band, by up to 1.2 eV. In our own tests, HSE06 in the whole stack differed from its edges alone by a mean of 0.15 eV, and by up to 0.7 (25%). An electrode twice as thick moved two stacks' barriers by up to 0.07 eV (3%), and Quantum ESPRESSO matched VASP's PBEsol barriers to a mean of 0.01 eV (under 1%). The barriers' changes on switching also miss our mark. Eight are a mean of 0.7 eV (130%) from measured ones, which is worse than guessing no change. SrRuO₃'s screening length on BaTiO₃ is 2.1 and 3.4 times two measured ones. An electrode twice as thick moved two stacks' changes by 0.05 eV (14 and 10%). Faces of nearly the same energy can have very different barriers, and the search can miss a lower one. Between HfO₂, Hf₀.₅Zr₀.₅O₂ and ZrO₂ on one electrode, beyond the usual shift between those films, 30% of the barriers differed by over 0.25 eV (14% of their mean), and the worst by 2.5 eV, which can reverse the change on switching. So such a difference may come from the face that was found, and not from the film or electrode.", "numerical_checks": "The relaxation took 11 DFT points, and left a largest force of 0.028 eV/Å. A single point with spin ended with moments of up to 1.53 µB, on Mo, and an energy 1.419 eV a cell lower. A finer k-mesh moves PBEsol's barriers by up to 0.038 eV (0.9% of its gap), and the voltage across the film from -3.208 to -3.178 V (by 1%). Spin moves r²SCAN+rVV10's barriers by up to 0.584 eV (11.9% of its gap), and the voltage across the film from -3.542 to -4.064 V (by 15%).", "doubts": ["Some of these results are doubtful; see the notes after them."], "the_film's_bulk": {"lattice": "stress-free", "atoms_in_its_cell": 4, "that_cell's_r²SCAN+rVV10_edges_A": [3.101, 3.101, 4.968], "angles_deg": [90.0, 90.0, 120.0], "gaps_eV": {"r²SCAN+rVV10": 4.93, "PBEsol": 4.22, "LDA": 4.32, "RPBE": 4.34, "TASK": 6.01, "HSE06": 5.67}, "the_polar_phase's_r²SCAN+rVV10_polarisation_across_the_film_uC_per_cm2": 135.2, "its_PBEsol_optical_permittivity": 4.7}, "the_electrodes": {"crystal": "cubic perovskite SrMoO₃", "face": "SrO-ended SrMoO₃(001)", "r²SCAN+rVV10_bulk_a_b_c_A": [3.982, 3.982, 3.982], "principal_strains_to_fit_the_film_percent": [-0.9, -4.6], "atomic_planes": 7, "atoms_in_its_first_plane": {"O": 5, "Sr": 5}}, "on_switching": {"about": "The downward state is the upward one inverted. Each polarity has its own lowest interfaces, so these include any change in their bonding or registry, which a real electrode may not follow. The effective screening length is ε₀ times the barrier's change over the displacement field's, and is negative where that bonding outweighs the imperfect screening.", "either_electrode": {"electron_barrier_with_the_polarisation_pointing_away_less_towards_it_eV": {"r²SCAN+rVV10": 3.54, "PBEsol": 3.21, "LDA": 3.28, "RPBE": 3.26, "TASK": 3.91, "the_methods_agree_in_sign": "yes", "PBEsol_on_a_finer_k-mesh": 3.18, "r²SCAN+rVV10_with_spin": 4.06}, "r²SCAN+rVV10_effective_screening_length_A": 0.137}}, "polarised_upwards": {"outcome": "It stays polar, with 91% of the bulk's polarisation across its middle.", "between_the_outermost_cation_planes_A": 17.15, "barriers_at_the_bottom_and_top_eV": {"HSE06's edges on r²SCAN+rVV10's line-up": {"for_electrons": [4.2, 0.66], "for_holes": [1.34, 4.89]}, "r²SCAN+rVV10": {"for_electrons": [4.11, 0.57], "for_holes": [0.69, 4.24]}, "PBEsol": {"for_electrons": [3.51, 0.3], "for_holes": [0.59, 3.79]}, "LDA": {"for_electrons": [3.65, 0.36], "for_holes": [0.55, 3.84]}, "RPBE": {"for_electrons": [3.62, 0.36], "for_holes": [0.6, 3.86]}, "TASK": {"for_electrons": [5.03, 1.12], "for_holes": [0.85, 4.76]}, "PBEsol_on_a_finer_k-mesh": {"for_electrons": [3.47, 0.29], "for_holes": [0.62, 3.8]}, "r²SCAN+rVV10_with_spin": {"for_electrons": [4.05, -0.02], "for_holes": [0.76, 4.82]}}, "upward_field_in_the_film_MV_per_cm": {"r²SCAN+rVV10": -20.7, "PBEsol": -18.7, "LDA": -19.1, "RPBE": -19.0, "TASK": -22.8}, "r²SCAN+rVV10_in_the_middle": {"upward_polarisation_of_its_structure_at_no_field_uC_per_cm2": 123.4, "upward_displacement_field_uC_per_cm2": 114.8, "strain_across_the_film_percent": -1.0}, "r²SCAN+rVV10_cation_planes_from_the_bottom": {"height_A": [0.0, 2.45, 4.91, 7.37, 9.83, 12.29, 14.75, 17.15], "cations'_offset_above_their_layer's_anions_A": [0.87, 0.52, 0.52, 0.53, 0.52, 0.52, 0.53, 0.48], "that_offset_in_the_bulk_A": [0.59, 0.59, 0.59, 0.59, 0.59, 0.59, 0.59, 0.59], "states_at_the_Fermi_level_per_eV_and_cation": [0.0002, 4.1e-05, 9.3e-06, 2.3e-05, 0.00029, 0.0012, 0.015, 0.14], "cations'_mean_Bader_charge_e": [2.39, 2.4, 2.4, 2.4, 2.4, 2.4, 2.39, 2.23]}, "r²SCAN+rVV10_interfaces": {"bottom": {"outermost_cations_to_the_electrode's_first_plane_A": 3.02, "that_plane's_buckling_A": 0.78, "outermost_non-metals'_heights_beyond_those_cations_A": {"N": [0.5, 0.5, 0.58, 0.6, 0.6, 0.6, 0.6, 0.63, 3.23]}, "this_face_has_reacted": "The electrode took 1 of the film's N in each cell, against 9 of its cations in a plane.", "anions_that_changed_places": "In each cell, 1 of the electrode's O changed places with the film's N. The distance to the electrode, its buckling and its charge count each where it now lies, and the other values where it came from.", "Bader_charge_of_the_electrode's_nearer_half_e_per_nm2": 3.79, "outermost_non-metals'_mean_Bader_charges_e": {"N": -2.18}, "search": "Of 192 structures relaxed on PET-MAD, no other was distinct and low enough to try in DFT."}, "top": {"outermost_cations_to_the_electrode's_first_plane_A": 2.36, "that_plane's_buckling_A": 0.92, "outermost_non-metals'_heights_beyond_those_cations_A": {"N": [-0.64, -0.64, -0.57, -0.57, -0.43, -0.43, -0.39, -0.39, -0.26]}, "contacts_from_the_film_to_the_electrode": [{"pair": "Al–O", "per_nm2": 6.7, "shortest_and_mean_A": [1.77, 1.78]}, {"pair": "Al–Sr", "per_nm2": 20.0, "shortest_and_mean_A": [3.0, 3.35]}, {"pair": "N–Sr", "per_nm2": 1.3, "shortest_and_mean_A": [3.15, 3.15]}], "Bader_charge_of_the_electrode's_nearer_half_e_per_nm2": -3.16, "outermost_non-metals'_mean_Bader_charges_e": {"N": -2.41}, "search": "Of 192 structures relaxed on PET-MAD, no other was distinct and low enough to try in DFT."}}, "r²SCAN+rVV10_structure": {"formula": "N72Al72O50Sr20Mo15", "cell_A": [[0.0, 5.371, 0.0], [-13.953, 2.685, 0.0], [2.28, 1.302, 34.919]], "only_these_atoms_are_printed": "those from 0.7 Å inside the outermost cations' planes to 3.7 Å outside"}}, "notes_on_the_results": {"doubts": ["In this stack, the bottom electrode's plane 1, counted from the film, rearranged, with atoms 0.9 Å (rms) from its crystal's sites.", "In this stack, the top electrode's plane 1, counted from the film, rearranged, with atoms 0.5 Å (rms) from its crystal's sites.", "In this stack, the bottom face reacted in the search and isn't abrupt, as the electrode took 1 of the film's N in each cell, against 9 of its cations in a plane.", "In this stack, spin moves r²SCAN+rVV10's barriers by up to 0.584 eV (11.9% of its gap), and the voltage across the film from -3.542 to -4.064 V (by 15%)."]}, "run_times": ["r²SCAN+rVV10 relaxation of the film's bulk crystal in VASP (4 atoms): 126 s on 32 vCPUs (AMD EPYC).", "r²SCAN+rVV10, PBEsol, LDA, RPBE, TASK band edges of the film's bulk crystal in VASP (4 atoms): 22 s on 32 vCPUs (AMD EPYC).", "HSE06 band edges of the film's bulk crystal in VASP (4 atoms): 49 s on 32 vCPUs (AMD EPYC).", "r²SCAN+rVV10 Berry phases and PBEsol optical permittivity of the film's bulk crystal in VASP (4 atoms): 206 s on 32 vCPUs (Intel Xeon).", "r²SCAN+rVV10 relaxation of an electrode's bulk crystal in VASP (5 atoms): 350 s on 16 vCPUs (AMD EPYC).", "search for an interface's structure with the learned potential PET-MAD, 2 runs (157 atoms): 919 to 1,054 s each on 32 vCPUs (AMD EPYC, Intel Xeon).", "first relaxation of a capacitor with the learned potential PET-MAD (229 atoms): 42 s on 8 vCPUs (AMD EPYC).", "r²SCAN+rVV10 relaxation of a capacitor in VASP, with steps from PET-MAD, 2 runs (229 atoms): 5,736 to 6,708 s each on 32 vCPUs (AMD EPYC).", "r²SCAN+rVV10 single point of a capacitor in VASP, with Bader charges by critic2 (229 atoms): 2,078 s on 32 vCPUs (AMD EPYC).", "PBEsol, LDA, RPBE single points of a capacitor in VASP (229 atoms): 1,998 s on 32 vCPUs (AMD EPYC).", "PBEsol single point of a capacitor in VASP (229 atoms): 1,432 s on 32 vCPUs (Intel Xeon).", "r²SCAN+rVV10 single point of a capacitor with spin in VASP (229 atoms): 7,651 s on 32 vCPUs (AMD EPYC).", "TASK single point of a capacitor in VASP (229 atoms): 2,571 s on 32 vCPUs (Intel Xeon).", "r²SCAN+rVV10 band edges and Berry phase of a crystal that repeats the film's middle in VASP (4 atoms): 43 s on 32 vCPUs (AMD EPYC)."]}